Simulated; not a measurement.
{"guest": "Nb", "face": "Al(111)", "about": "Nb in place of Al, from the face inwards. That bears on whether it gathers at the face of a growing film of Al, or is buried in it.", "method": "Plane-wave PAW DFT in VASP 6.6.1, with its usual datasets at 450 eV. rev-vdW-DF2 made the structures, from the proposals of the learned potential PET-MAD. RPBE, BEEF-vdW and r²SCAN+rVV10 are single points on those, with all lengths scaled to each one's own lattice. The face is an ideal one, in a small cell with no other defect, and energies are electronic unless they say otherwise. The slab is Al42, 11.7 Å thick with its lowest 14 atoms held, in a cell of 0.49 nm² by 25.2 Å. Its k-mesh is 3×3 for structures and 7×7 for energies, which are extrapolated from a Gaussian smearing of 0.2 eV, and have a dipole correction. The slab's runs have no spin, and each state was tested for a magnet from one start in rev-vdW-DF2. Against rev-vdW-DF2's, lengths are +0.6% in RPBE, -0.4% in BEEF-vdW, -1.3% in r²SCAN+rVV10. The guest is counted from solid Nb, and the atom that it replaces from solid Al.", "search": "One Al atom was replaced in each of 3 of its planes. At each site, PET-MAD relaxed 32 starts up to 1.5 Å off the site, and DFT the lowest one or two that stayed within 2.4 Å of it and left the other atoms on theirs. Any structure in which whole planes of the film had slid was set aside, even if lower, since these values are for the unfaulted film. The guest may be lower between the atoms, on top of the face, or where a neighbour has filled the site, none of which is sought here, and nor is any barrier.", "known_errors": ["Our check against measurements, mostly quoted ones, had only lone atoms in pure metals, with no halogen and only two on a lattice site. It added the interstitials' zero-point energies. For the deepest H's energy against the enthalpy of solution in the bulk, in 14 cases (H), rev-vdW-DF2 was off by a mean 0.11 eV (24% of their mean size), and by 21% in the changes between them, which met our mark. The first figure is 42% in RPBE, 52% in BEEF-vdW and 23% in r²SCAN+rVV10. For the face's state against the deepest, beside the enthalpy of segregation, in 15 cases (C, S, Si and H), rev-vdW-DF2 was off by a mean 0.29 eV (23% of their mean size), and by 56% in the changes between them, which missed our mark. The first figure is 25% in RPBE, 25% in BEEF-vdW and 30% in r²SCAN+rVV10. Those on a lattice site were off by 0.70 eV (50%) and 0.75 eV (79%), against measurements that we had marked beforehand as weak.", "In random samples, the differences between a case's states and tops moved by a mean 0.01 eV (1% of their mean size) and at most 0.10 eV, in 174 cases, with two more k-points each way in rev-vdW-DF2. Lone atoms' formation energies then moved by a mean 0.01 eV (1% of their mean size) and at most 0.14 eV, in 171 cases. The Bader charges' grid wasn't tested.", "Our DFT code, a second code with its own datasets, differed on the energies between states and tops by a mean 0.02 eV (1% of their mean size) and at most 0.14 eV, in 122 cases, and in r²SCAN+rVV10 by a mean 0.02 eV (1% of their mean size) and at most 0.15 eV, in 122 cases. It didn't repeat the formation energies.", "On lattice sites, a larger slab moved those differences in rev-vdW-DF2 by a mean 0.11 eV (13% of their mean size) and at most 0.53 eV, in 18 cases, and the formation energies by a mean 0.09 eV (5% of their mean size) and at most 0.59 eV, in 20 cases.", "Between the atoms, a larger slab moved those differences in rev-vdW-DF2 by a mean 0.08 eV (4% of their mean size) and at most 0.37 eV, in 9 cases, and the formation energies by a mean 0.05 eV (4% of their mean size) and at most 0.20 eV, in 9 cases.", "With three times the starts, on the same potential, 1 of 119 states and 1 of 15 tops were new or over 0.05 eV lower."], "sites": [{"site_under_the_outermost_atoms_Å": 0.0, "the_guest_lies": "in the site", "formation_energy_eV": {"rev-vdW-DF2": -0.31, "RPBE": -0.42, "BEEF-vdW": -0.44, "r²SCAN+rVV10": -0.5, "range": "0.19 eV, 46% of their mean size", "signs": "agree"}, "energy_over_that_at_4.7_Å_eV": {"rev-vdW-DF2": 0.83, "RPBE": 0.73, "BEEF-vdW": 0.75, "r²SCAN+rVV10": 0.77, "range": "0.10 eV, 13% of their mean size", "signs": "agree"}, "in_rev-vdW-DF2": {"move_off_the_site_Å": 0.21, "height_over_the_clean_face's_outermost_atoms_Å": -0.21, "nearest_neighbours_Å": {"Al": [2.73, 2.73, 2.73, 2.82, 2.82, 2.82, 2.84, 2.84, 2.84]}, "bader_charge_e": -0.37, "largest_move_of_a_film_atom_Å": 0.07, "it_and_its_neighbours_Å": "Nb 0.00 0.00 -0.21; Al 1.07 1.23 -2.40; Al -1.60 0.31 -2.39; Al 0.53 -1.54 -2.40; Al 2.65 0.92 0.00; Al -0.53 -2.76 0.00; Al -2.13 1.84 0.00; Al 0.51 2.79 -0.01; Al 2.16 -1.84 -0.01; Al -2.67 -0.95 -0.01"}}, {"site_under_the_outermost_atoms_Å": 2.4, "the_guest_lies": "in the site", "formation_energy_eV": {"rev-vdW-DF2": -0.76, "RPBE": -0.77, "BEEF-vdW": -0.82, "r²SCAN+rVV10": -0.9, "range": "0.14 eV, 17% of their mean size", "signs": "agree"}, "energy_over_that_at_4.7_Å_eV": {"rev-vdW-DF2": 0.39, "RPBE": 0.38, "BEEF-vdW": 0.37, "r²SCAN+rVV10": 0.37, "range": "0.02 eV, 5% of their mean size", "signs": "agree"}, "in_rev-vdW-DF2": {"move_off_the_site_Å": 0.03, "height_over_the_clean_face's_outermost_atoms_Å": -2.36, "nearest_neighbours_Å": {"Al": [2.83, 2.83, 2.83, 2.85, 2.85, 2.85, 2.86, 2.86, 2.86, 2.91, 2.91, 2.91]}, "bader_charge_e": -0.25, "largest_move_of_a_film_atom_Å": 0.12, "it_and_its_neighbours_Å": "Nb 0.00 0.00 -2.36; Al 2.15 -1.85 -2.43; Al 0.53 2.78 -2.43; Al -2.67 -0.93 -2.43; Al -2.15 1.87 -2.35; Al -0.55 -2.80 -2.35; Al 2.69 0.93 -2.35; Al 0.49 -1.56 -4.70; Al -1.60 0.35 -4.70; Al 1.10 1.21 -4.70; Al -1.07 -1.21 0.06; Al 1.59 -0.31 0.06; Al -0.52 1.54 0.06"}}, {"site_under_the_outermost_atoms_Å": 4.7, "the_guest_lies": "in the site", "formation_energy_eV": {"rev-vdW-DF2": -1.14, "RPBE": -1.15, "BEEF-vdW": -1.19, "r²SCAN+rVV10": -1.27, "range": "0.13 eV, 11% of their mean size", "signs": "agree"}, "in_rev-vdW-DF2": {"move_off_the_site_Å": 0.07, "height_over_the_clean_face's_outermost_atoms_Å": -4.77, "nearest_neighbours_Å": {"Al": [2.82, 2.82, 2.82, 2.85, 2.85, 2.85, 2.85, 2.85, 2.85, 2.85, 2.85, 2.85]}, "bader_charge_e": -0.27, "largest_move_of_a_film_atom_Å": 0.08, "it_and_its_neighbours_Å": "Nb 0.00 0.00 -4.77; Al 1.58 -0.34 -2.46; Al -1.08 -1.20 -2.46; Al -0.50 1.54 -2.46; Al 2.69 0.93 -4.73; Al -0.54 -2.80 -4.73; Al -2.15 1.87 -4.73; Al -1.59 0.33 -7.11; Al 0.55 2.80 -4.78; Al -2.70 -0.92 -4.78; Al 2.15 -1.87 -4.78; Al 1.09 1.21 -7.11; Al 0.51 -1.55 -7.11"}}], "run_times": ["rev-vdW-DF2 single points on a crystal at several volumes in VASP, 2 runs (1 atoms): 364 to 382 s each on 16 vCPUs (AMD EPYC).", "RPBE single points on a crystal at several volumes in VASP, 2 runs (1 atoms): 19 to 25 s each on 16 vCPUs (AMD EPYC, Intel Xeon).", "BEEF-vdW single points on a crystal at several volumes in VASP, 2 runs (1 atoms): 347 to 380 s each on 16 vCPUs (AMD EPYC).", "r²SCAN+rVV10 single points on a crystal at several volumes in VASP, 2 runs (1 atoms): 96 to 100 s each on 16 vCPUs (AMD EPYC).", "a search with the learned potential PET-MAD, 4 runs (42 atoms): 40 to 49 s each on 16 vCPUs (AMD EPYC, Intel Xeon).", "rev-vdW-DF2 relaxation of a slab in VASP, with the learned potential PET-MAD choosing the steps, 5 runs (42 atoms): 209 to 358 s each on 16 vCPUs (AMD EPYC).", "rev-vdW-DF2 single point on a slab in VASP, with Bader's charges by critic2, 4 runs (42 atoms): 310 to 492 s each on 16 vCPUs (AMD EPYC, Intel Xeon).", "RPBE, BEEF-vdW and r²SCAN+rVV10 single points on a slab in VASP, 4 runs (42 atoms): 1,058 to 1,793 s each on 16 vCPUs (AMD EPYC, Intel Xeon).", "rev-vdW-DF2 test for spin in VASP, 4 runs (42 atoms): 384 to 503 s each on 16 vCPUs (AMD EPYC, Intel Xeon)."]}